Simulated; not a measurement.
{"series": "Ta in the voids of amorphous equal alloys of Ta", "what_changes": "the other metal", "about": "These values are gathered from the members' own records, and the series may have further members that aren't given here. A pair of members is compared in the methods that have both. The methods disagree on it if two put it in opposite orders, each by more than any stated margin, and it's otherwise too close to tell if one is within that margin. Signs are counted likewise. A percentage is null where the mean size is within the margin. Agreement between methods doesn't show that they're right.", "quantities": [{"quantity": "the mean solution energy of an extra atom that was put into a void, against its element, in eV", "methods_and_checks": ["Plane-wave PAW DFT, on paths that a learned potential proposed, in cells of 100 to 120 atoms that learned potentials quenched. The other methods are single points on them, and PBEsol's and RPBE's are scaled to their own volumes. This missed its check. In 16 scored cases in glasses of metals alone, the main method's mean barrier was on average 48% from the measured activation energy of diffusion (Hahn et al., 1987; Dörner and Mehrer, 1991; Sharma et al., 1994; Faupel et al., 2003; Rigoni et al., 2024), and too low in all, where our mark was 20%. So these single hops' barriers and rates shouldn't be taken for those of long-range diffusion. Changes between guests in one glass were off by a mean of 0.18 eV, or 65% of their measured size, and 8 of the 8 over 0.3 eV had the right sign. Ag's mean barrier in CuZr was 32% over a doubtful measurement that we had set aside beforehand. No solution energy was checked. Sites differ, so in nitrides and carbides a case's mean solution energy has a standard error of about 0.24 eV (34% of its typical size), and its mean barrier one of 0.23 eV (18%). In other hosts those are 0.16 eV (26%) and 0.18 eV (16%)."], "members": [{"member": "amorphous Co₅₀Ta₅₀"}, {"member": "amorphous Ni₅₀Ta₅₀", "note": "In 5 of 6 places it took a host atom's site. Its record has doubts on 1 of 6 places.", "r²SCAN": 0.89, "PBEsol": 0.85, "RPBE": 0.82}, {"member": "amorphous Cu₅₀Ta₅₀", "note": "In 5 of 6 places it took a host atom's site.", "r²SCAN": 0.78, "PBEsol": 0.77, "RPBE": 0.79}, {"member": "amorphous Ru₅₀Ta₅₀", "note": "In 2 of 6 places it took a host atom's site.", "r²SCAN": 0.68}]}, {"quantity": "the mean barrier of the lowest single hop that was found from where it came to rest, in eV", "methods_and_checks": ["Plane-wave PAW DFT, on paths that a learned potential proposed, in cells of 100 to 120 atoms that learned potentials quenched. The other methods are single points on them, and PBEsol's and RPBE's are scaled to their own volumes. This missed its check. In 16 scored cases in glasses of metals alone, the main method's mean barrier was on average 48% from the measured activation energy of diffusion (Hahn et al., 1987; Dörner and Mehrer, 1991; Sharma et al., 1994; Faupel et al., 2003; Rigoni et al., 2024), and too low in all, where our mark was 20%. So these single hops' barriers and rates shouldn't be taken for those of long-range diffusion. Changes between guests in one glass were off by a mean of 0.18 eV, or 65% of their measured size, and 8 of the 8 over 0.3 eV had the right sign. Ag's mean barrier in CuZr was 32% over a doubtful measurement that we had set aside beforehand. No solution energy was checked. Sites differ, so in nitrides and carbides a case's mean solution energy has a standard error of about 0.24 eV (34% of its typical size), and its mean barrier one of 0.23 eV (18%). In other hosts those are 0.16 eV (26%) and 0.18 eV (16%)."], "members": [{"member": "amorphous Co₅₀Ta₅₀"}, {"member": "amorphous Ni₅₀Ta₅₀", "note": "In 5 of 6 places it took a host atom's site. Its record has doubts on 1 of 6 places.", "r²SCAN": 1.32, "PBEsol": 1.27, "RPBE": 1.17}, {"member": "amorphous Cu₅₀Ta₅₀", "note": "In 5 of 6 places it took a host atom's site.", "r²SCAN": 1.45, "PBEsol": 1.43, "RPBE": 1.26}, {"member": "amorphous Ru₅₀Ta₅₀", "note": "In 2 of 6 places it took a host atom's site.", "r²SCAN": 1.29, "PBEsol": 1.29, "RPBE": 1.2}]}, {"quantity": "the mean energy at that hop's top, against the guest's element, in eV", "methods_and_checks": ["Plane-wave PAW DFT, on paths that a learned potential proposed, in cells of 100 to 120 atoms that learned potentials quenched. The other methods are single points on them, and PBEsol's and RPBE's are scaled to their own volumes. This missed its check. In 16 scored cases in glasses of metals alone, the main method's mean barrier was on average 48% from the measured activation energy of diffusion (Hahn et al., 1987; Dörner and Mehrer, 1991; Sharma et al., 1994; Faupel et al., 2003; Rigoni et al., 2024), and too low in all, where our mark was 20%. So these single hops' barriers and rates shouldn't be taken for those of long-range diffusion. Changes between guests in one glass were off by a mean of 0.18 eV, or 65% of their measured size, and 8 of the 8 over 0.3 eV had the right sign. Ag's mean barrier in CuZr was 32% over a doubtful measurement that we had set aside beforehand. No solution energy was checked. Sites differ, so in nitrides and carbides a case's mean solution energy has a standard error of about 0.24 eV (34% of its typical size), and its mean barrier one of 0.23 eV (18%). In other hosts those are 0.16 eV (26%) and 0.18 eV (16%)."], "members": [{"member": "amorphous Co₅₀Ta₅₀"}, {"member": "amorphous Ni₅₀Ta₅₀", "note": "In 5 of 6 places it took a host atom's site. Its record has doubts on 1 of 6 places.", "r²SCAN": 2.21, "PBEsol": 2.11, "RPBE": 1.99}, {"member": "amorphous Cu₅₀Ta₅₀", "note": "In 5 of 6 places it took a host atom's site.", "r²SCAN": 2.23, "PBEsol": 2.2, "RPBE": 2.05}, {"member": "amorphous Ru₅₀Ta₅₀", "note": "In 2 of 6 places it took a host atom's site.", "r²SCAN": 1.97, "PBEsol": 1.88, "RPBE": 1.79}]}]}